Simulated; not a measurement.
{"formula": "Pd2HfIn", "space_group": "Fm-3m", "property": "relaxed structure and ground state", "method": {"name": "PBE0", "program": "dft", "in_general": "The crystal is relaxed with density functional theory in a plane-wave PAW code, using PBE0, a hybrid functional with a quarter of exact exchange, with spin. DFT starts from a learned potential's guess (PET-MAD or PET-OMat) where that lies near the starting structure, and from the starting structure too where the guess goes far. A few collinear magnetic orders are tried wherever a moment survives, and the relaxation keeps the starting symmetry unless such an order lowers it. All this is at 0 K, for perfectly ordered crystals, without zero-point energy, spin–orbit coupling, a Hubbard U or long-range dispersion forces. Here r²SCAN relaxes each crystal first and searches its magnetic orders. PBE0 then relaxes it again on a coarser k-mesh, and its energy is corrected to the usual mesh by the change that r²SCAN shows between the two. In HSE06, where we tested it, that leaves an error of about 2 meV per atom in an insulator, and up to 20 in a metal. Where both functionals give a crystal no moments and a gap of over 0.15 eV, and r²SCAN shows that the coarser mesh displaces its structure, that is corrected in the same way."}, "notes": ["PBE0 began from r²SCAN's result, and ran on a coarser k-mesh. Its energy is corrected to the usual mesh by the change that r²SCAN shows between the two, which in a metal leaves it uncertain by 5 to 20 meV per atom."], "values": {"volume_Å3_per_atom": 17.58, "density_g_per_cm3": 11.95, "formation_energy_eV_per_atom": -0.855, "band_gap_eV": 0.0, "magnetic_order": "none"}, "structure": {"cell": {"a": 6.552}, "sites": [["Pd", "8c", 0.25, 0.25, 0.25], ["Hf", "4a", 0, 0, 0], ["In", "4b", 0.5, 0.5, 0.5]], "relaxed_in": "PBE0", "starting_structure": "a calculated one from the Materials Cloud three-dimensional crystals database, as copied in the data set Massive Atomic Diversity", "before_relaxation": {"space_group": "Fm-3m", "cell": {"a": 6.502}, "sites": [["Pd", "8c", 0.25, 0.25, 0.25], ["Hf", "4a", 0, 0, 0], ["In", "4b", 0.5, 0.5, 0.5]]}}, "notes_on_the_results": {"notes": ["Relaxed Pd₂HfIn: space group Fm-3m, 4 atoms in the primitive cell, 17.58 Å³ per atom, 11.95 g/cm³", "Neighbours: Pd has 4 Hf at 2.84 Å, 4 In at 2.84 Å and 6 Pd at 3.28 Å. Hf has 8 Pd at 2.84 Å and 6 In at 3.28 Å. In has 8 Pd at 2.84 Å and 6 Hf at 3.28 Å.", "Formation energy: −0.855 eV per atom, from fcc Pd (space group Fm-3m, ferromagnetic in the lowest state that our search found in PBE0, unlike the real metal), hcp Hf (space group P6_3/mmc) and tetragonal In (space group I4/mmm).", "Magnetism: no moments. No lower state with moments came from a search in r²SCAN, or from a start with high spins in PBE0.", "r²SCAN had relaxed the crystal to 17.53 Å³ per atom.", "Band gap (PBE0): none, so it is a metal."]}, "run_times": {"this_calculation": ["r²SCAN single point, 10 runs: from 4 s (4 atoms, 7×7×7 k-mesh) to 13 s (8 atoms, 256 k-points, spin-polarised, light settings) on 4 vCPUs (AMD EPYC), summing to 80 s.", "r²SCAN relaxation, 2 runs (4 atoms): 9 s (8×8×8 k-mesh, 4 steps) and 17 s (15×15×15 k-mesh, 2 steps) on 4 vCPUs (AMD EPYC).", "PBE0 single point, 3 runs (4 atoms, 7×7×7 k-mesh): from 44 s to 1.7 min (spin-polarised) on 16 vCPUs (Intel Xeon), summing to 3.4 min.", "PBE0 relaxation (4 atoms, 7×7×7 k-mesh, 4 steps): 1.7 min on 16 vCPUs (Intel Xeon).", "Together these used 88 vCPU-minutes."]}}